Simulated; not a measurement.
{"formula": "EuPdTl2", "space_group": "Cmcm", "property": "magnetic ground state among collinear orders", "method": {"name": "r²SCAN", "program": "dft", "known_error": "On compounds whose moments are Eu's in our tests, it told rightly whether a magnet has a net moment or is an antiferromagnet in 40 of 65, gave a net moment to 25 of the 51 antiferromagnets, and gave moments to all 6 that have no magnetic order. Its competing phases and elements may have used one too. Put on one zero, their energies agreed within 0.13 meV per atom in nine of ten, but about one magnetic run in fifty ended in another state."}, "notes": ["The moments are spins alone, and a site's is that within a sphere whose radius is about 0.4 of its atom's shortest bond.", "The values with spin–orbit coupling rest on a further run, with no atom moved and the spins started along c. All the others leave it out.", "The polarisation is averaged over about 0.1 eV.", "Eu's filled 4f levels lie too high, and can add states of one spin at the Fermi level, so the polarisation may be far too large.", "r²SCAN puts Eu's filled 4f levels too high, which narrows the gap of a compound of divalent Eu or closes it, and its volume can be 5% too small.", "r²SCAN can choose the wrong magnetic order in a metal."], "caution": "Some of these results are doubtful; see the notes after them.", "values": {"magnetic_order": "ferromagnetic", "kind_of_order_is_decided_in_this_method": false, "net_moment_μB_per_formula_unit": 7.12, "magnetisation_T": 0.83, "site_moments_μB": {"Eu": 6.85}, "spin_polarisation_at_fermi_level_percent": 29, "with_spin_orbit": {"sizes_of_spin_moments_μB": {"Eu": 6.8}, "net_spin_moment_μB_per_formula_unit": 7.07}, "without_it_on_the_same_k_points": {"sizes_of_spin_moments_μB": {"Eu": 6.85}, "net_spin_moment_μB_per_formula_unit": 7.16}, "list_of_orders": [{"order": "parallel spins", "energy_meV_per_magnetic_atom": 0}, {"order": "spins opposed in half of the Eu–Eu pairs at 4.35 Å, none at 4.48 Å and none at 5.87 Å", "energy_meV_per_magnetic_atom": 0.3}, {"order": "spins opposed in all of the Eu–Eu pairs at 4.35 Å, all at 4.48 Å and half at 5.87 Å", "energy_meV_per_magnetic_atom": 1.6}, {"order": "spins opposed in half of the Eu–Eu pairs at 4.35 Å, all at 4.48 Å and half at 5.87 Å", "energy_meV_per_magnetic_atom": 2.6}]}, "structure": {"cell": {"a": 4.473, "b": 10.915, "c": 8.168}, "sites": [["Eu", "4c", 0, 0.0676, 0.25], ["Pd", "4c", 0, 0.7834, 0.25], ["Tl", "8f", 0, 0.3562, 0.0497]], "relaxed_in": "r²SCAN", "starting_structure": "a measured one from the Crystallography Open Database"}, "ground_state": {"method": "r²SCAN", "program": "dft", "energy_above_hull_meV_per_atom": 0}, "notes_on_the_results": {"notes": ["By their coarse meshes of k-points, the list's energies can be several meV off.", "The magnetic order is undecided, since the lowest states are too close to rank with confidence. One of them has opposed spins and no net moment, and the values are for another.", "This is the lowest state found from nine collinear starts. The list's distances and energies, per Eu, are from rougher runs with fewer k-points, on the structure relaxed from parallel spins. With the full k-points, and relaxed only where that promised a gain, the best other state lies 3.3 meV per Eu higher. The list leaves out further states, from +3.9 up."]}}